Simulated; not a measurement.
{"formula": "BaSnF4", "space_group": "P4/nmm", "property": "point defect", "of": {"defect": "O on F's site", "site": ["F", "4f", 0.75, 0.25, 0.3186]}, "method": {"name": "r²SCAN+rVV10 supercell at one k-point, searched from several starting structures in PBEsol, corrected for its size, and set against HSE06's band edges", "program": "VASP 6.6.1, with our DFT code for the band edges and the permittivity, and pydefect 0.10.1 for the correction", "known_error": "Twenty-four acceptors' levels were 0.26 eV from measured ones on average, and mostly too deep; formation energies were 0.5 eV off for Schottky and Frenkel pairs, nearly all in halides, and a like calculation of neutral oxygen vacancies was 0.8 eV off."}, "notes": ["Only the nearest neighbours are listed, so longer bonds may be left out.", "The remaining notes are on the crystal's structure and ground state.", "The gap of a halide in r²SCAN+rVV10 is typically 25 to 35% too narrow, by our tests."], "caution": "Some of these results are doubtful; see the notes after them.", "structure": {"origin_choice": 2, "cell": {"a": 4.307, "c": 10.822}, "sites": [["Ba", "2c", 0.25, 0.25, 0.1367], ["Sn", "2c", 0.25, 0.25, 0.6199], ["F", "2a", 0.75, 0.25, 0], ["F", "2c", 0.25, 0.25, 0.8116], ["F", "4f", 0.75, 0.25, 0.3186]], "relaxed_in": "r²SCAN+rVV10", "starting_structure": "a calculated one from the Materials Project"}, "values": {"stable_charges": null, "transition_levels": null, "formation_energy_with_fermi_level_at_valence_band_top_eV": null, "formation_energy_with_fermi_level_in_mid_gap_eV": null}, "ground_state": {"method": "r²SCAN+rVV10", "program": "our DFT code", "energy_above_hull_meV_per_atom": 0, "magnetic_order": "none"}, "notes_on_the_results": {"notes": ["Charges from +1 to −1 were calculated, in a supercell of 60 atoms whose images lie 9.6 Å apart. There, at one mean-value k-point, away from Γ, VASP relaxed ten defect structures with PBEsol, and then, with r²SCAN+rVV10, the best at each charge that the defect held. A relaxation stops, often at its first step in the second functional, once it is predicted to gain under 4 meV more in the first or 8 meV in the second, and that gain is counted. One that runs out of steps may have up to 50 meV left. The size correction (after Kumagai and Oba) uses a static permittivity of 8 to 34 by axis. Of three sites it is on the one that is lowest at a charge of −1, by 0.96 and 1.74 eV in PBEsol. Its other charges were started only there, and on another site its levels may differ.", "The band edges are HSE06's, by our DFT code, 4.4 eV apart. Aligned by the mean electrostatic potential, HSE06's valence-band top lies 0.43 eV below r²SCAN+rVV10's, and its conduction-band bottom 0.19 eV above r²SCAN+rVV10's, whose gap is 3.78 eV with the supercell's settings. These values leave out spin–orbit coupling, which narrows the ground state's gap by 0.02 eV. Unless it is said below, a deep level stays put while those edges move, so its depth changes by that edge's shift.", "The defect's levels aren't settled, since at a charge of +1 the whole cell rearranged. Started from the same rearrangement, the perfect supercell gains nothing that matters in PBEsol, so the rearrangement is the defect's own, and reaches too far for this cell.", "The study goes on without counting those runs of the defect, so none of the numbers below is settled. That leaves no calculated state at a charge of +1, though one there may be stable. It may lie far lower, so any formation energy below may be far too high, and any charge beyond those that were calculated is a guess. As the Fermi level rises through the gap, the defect's charge goes from 0 to −1. (0/−1) lies 1.31 eV above the valence-band top and 3.09 eV below the conduction-band bottom. A missing state could only deepen the acceptor level.", "At a charge of −1, it has 2 Sn at 2.04 Å, 2 F at 2.67 Å and 2 Ba at 2.85 Å, where F had 2 Sn at 2.25 Å, 2 F at 2.57 Å and 2 Ba at 2.92 Å. At a charge of 0, with one unpaired electron and 69% of the atoms' spin on one Sn and one O, it has 2 Sn at 1.99 to 2.09 Å, 2 F at 2.65 to 2.74 Å and 2 Ba at 2.89 Å, where F had 2 Sn at 2.25 Å, 2 F at 2.57 Å and 2 Ba at 2.92 Å.", "Formation energy, not settled: 0.74 eV with the Fermi level in mid-gap (1.63 eV at the valence-band top and −1.47 eV at the conduction-band bottom), under the conditions of growth that favour the defect most, with chemical potentials, counted from the elements at 0 K, of −2.63 eV for O and −3.53 eV for F, in equilibrium with solid BaF₂ from the Materials Project and solid SnO₂ from the Materials Project. Where the energy is below zero, the defect would form until it had moved the Fermi level.", "At a charge of 0 the defect can capture an electron from the conduction-band bottom, which frees 3.09 eV. Its luminescence isn't settled, since its levels aren't, so these numbers are only for information. The atoms then move, by 5.8 amu^½ Å in mass-weighted distance, and give 1.75 eV to phonons, so the emission peaks at 1.34 eV. Of that relaxation, 0.52 eV is the correction for the cell's size, mostly for the ions' polarisation beyond it. The motion and its forces are only those within the cell. By the forces that set off that motion, the phonons' mean energy is 44 meV, and so the Huang–Rhys factor is 40. That makes the band 0.65 eV wide at half its height in the cold, and 0.79 eV at 300 K. The two states' parabolas cross 0.26 eV up, which is the classical barrier to capture without light. Any error in HSE06's gap passes into these energies.", "At a charge of +1 at least one starting structure didn't settle, or rearranged the whole cell, and is left out.", "These further numbers aren't settled. A state at a charge of +1 isn't counted, since the whole cell rearranged. If it is counted, then by r²SCAN+rVV10's own states, at +1, 0 and −1, (+1/−1) lies 2.06 eV above the valence-band top."]}, "run_times": {"this_property": ["Our DFT code, r²SCAN single point, 2 runs (12 atoms): 11 s (64 k-points) and 20 s (196 k-points) on 4 vCPUs (AMD EPYC).", "Our DFT code, r²SCAN single point with band energies, 5 runs (12 atoms): from 8 s (64 k-points, bands at 4 k-points) to 13 s (64 k-points, bands at 42 k-points) on 4 vCPUs (AMD EPYC), summing to 50 s.", "Our DFT code, HSE06 single point with band energies (12 atoms, 36 k-points, bands at 3 k-points): 40 s on 16 vCPUs (AMD EPYC).", "Our DFT code, r²SCAN DFPT Γ-point phonons, permittivity and Born charges with their ground state (12 atoms, 64 k-points, further k-points of its own for the field's response): 21 s on 16 vCPUs (AMD EPYC).", "pydefect, finite-size charge corrections, 13 runs: 2 to 3 s each on 4 vCPUs (AMD EPYC), summing to 34 s.", "Its runs, timed or not, include those on the perfect crystal, and any on an element, but not those behind its hull of competing phases."]}}